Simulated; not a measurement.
{"property": "XPS core-level shifts at a defect", "host": "Hf₀.₅Zr₀.₅O₂ in hafnia's polar orthorhombic form, with Hf and Zr in alternate (001) planes", "formula": "HfZrO4", "space_group": "Pc", "defect": "W on a site of Hf next to a vacancy of Hf", "symbol": "W_Hf–v_Hf(-2)", "charge": -2, "series": ["Core-level shifts of W in Hf₀.₅Zr₀.₅O₂ in hafnia's polar orthorhombic form, with Hf and Zr in alternate (001) planes", "Core-level shifts of the host's atoms around a guest on a site of Hf next to a vacancy of Hf in Hf₀.₅Zr₀.₅O₂ in hafnia's polar orthorhombic form, with Hf and Zr in alternate (001) planes"], "method": "Every value is calculated by DFT, and not measured, in the plane-wave PAW program VASP 6.6.1. The cell has 144 sites, on a lattice from r²SCAN in our DFT code, with one mean-value k-point, a cutoff of 410 eV and the PAW files Hf_sv_GW, O, W_sv and Zr_sv. The start is the lowest state of this charge in an earlier search of many sites, shapes and spins, in r²SCAN and HSE06. Its relaxation is in the meta-GGA r²SCAN, as a closed shell. That state's bonds, charges and core levels are used to choose at most three atoms, within 5.5 Å of the defect. On that structure, r²SCAN, the screened hybrid HSE06 and the GGA PBEsol give each one's binding energy as the difference of two total energies (ΔSCF), without and with a whole core hole. Its electron leaves the cell, the valence electrons relax, and the atoms and the other core electrons are held. The hole has no spin, and there is no spin–orbit coupling. Such an energy holds a constant of the PAW file, so only its shift is given, from a reference in the same supercell. Our own code aligns each cell with the perfect one by its far atoms' core levels, and takes out the potential of a charged defect's images, as Kumagai and Oba's point charges (Phys. Rev. B 89, 195205) in the crystal's calculated static permittivity. Bader charges are from critic2, with the smooth valence density summed in the whole density's basins, so they can differ from all-electron ones. The warm-ups start from neutral atoms' density, which in a charged cell draws a harmless warning from VASP's mixer (BRMIX).", "definitions": "A positive shift is to a higher binding energy. It's that between two peaks of one sample, with one Fermi level, in the limit of few defects. A defect that moves the Fermi level also moves all the peaks together, which isn't counted. A charged defect's own potential is counted, with no screening by free carriers or by a nearby defect of the other sign. The initial-state part is from the Kohn–Sham core level in the ground state, and the screening part is the rest, which is negative where the electrons screen the hole better than at the reference. The final state is the one that an SCF with a closed shell reached, and there are no satellites, widths or intensities. Few atoms lie beside a dilute defect, so a shift doesn't show that its peak could be seen. A small v is a vacancy.", "lab_check": "This method missed its lab check, whose mark was a mean miss of 25%. On 36 shifts of a host's atom with one or two known bonds changed, r²SCAN's mean miss was 0.63 eV, or 56% of the measured shifts' mean size (59% in HSE06 and 52% in PBEsol). Of the 34 that were measured at 0.3 eV or more, it gave 33 the right sign and 1 almost no shift, but it gave the smaller shift of Si–H in silicon the wrong sign. All are lines of O, C, Si, Ge or As, so no metal's line was checked, and none was measured at a lone defect in a bulk crystal. They are of the same bond at a surface, at an interface or in a film, where its strain, screening and charge differ. Our shift was too large in 13 of the 14 where our defect was charged (mostly O–H), and too small in 15 of the 22 where it was neutral. On 6 shifts between two forms of a guest, mostly in heavily doped or implanted samples, r²SCAN's mean miss was 2.55 eV (89%), with every sign right. Most of that miss is from two shifts in SiO₂ between forms of opposite charge, which it made about 2.5 times too large.", "known_error": "In our tests in r²SCAN, a cell about twice as large moved 35 shifts at 16 charged defects by a mean 0.02 eV (1.5% of their mean size) and at most 0.08, and 12 shifts at 6 neutral ones by a mean 0.04 eV (6%) and at most 0.15, at a deep defect in silicon. A cutoff of 600 eV with harder PAW files for the light elements moved 20 shifts by a mean 0.01 eV (0.7%). Like atoms' core levels in the perfect cells differ by up to 0.04 eV, and mostly by under 0.01, so a shift of under 0.1 eV means little. Searching 61 defects again, with three times the random moves, found a lower state at 7 of their 183 stable charges (4%).", "lines": [{"line": "W 4f", "atom": "W1", "which": "the defect's own W", "neighbours_in_r²SCAN": "7 O at 1.77 to 2.23 Å", "Bader_charge_in_r²SCAN_e": 3.0, "against": "the line of W_Hf(+2) in the same crystal", "shift_eV": {"r²SCAN": -0.67, "HSE06": -0.71, "PBEsol": -0.65}, "agreement_between_methods": "The three methods agree on the sign. They span 0.06 eV, or 9% of their mean size.", "parts_in_r²SCAN_eV": {"initial_state": -0.75, "screening": 0.08}, "alignment_and_images_included_in_r²SCAN_eV": -0.72, "reference_sites_in_r²SCAN": [{"neighbours": "7 O at 1.84 to 2.19 Å", "Bader_charge_e": 3.06}]}, {"line": "O 1s", "atom": "O2", "which": "the O whose bonds the defect changes most, or one of several such, which is on or near a site of its own, 1.8 Å from the nearest part of the defect", "neighbours_in_r²SCAN": "1 W at 1.77 Å and 1 Zr at 2.29 Å", "Bader_charge_in_r²SCAN_e": -1.0, "against": "the line of O on the same kind of site in the perfect crystal", "shift_eV": {"r²SCAN": 0.72, "HSE06": 0.78, "PBEsol": 0.64}, "shift_from_the_mean_line_of_all_its_sites_eV": {"r²SCAN": 0.5, "HSE06": 0.54, "PBEsol": 0.41}, "agreement_between_methods": "The three methods agree on the sign. They span 0.14 eV, or 20% of their mean size.", "parts_in_r²SCAN_eV": {"initial_state": 1.22, "screening": -0.5}, "alignment_and_images_included_in_r²SCAN_eV": -0.46, "reference_sites_in_r²SCAN": [{"share": 0.25, "neighbours": "2 Hf at 2.12 to 2.24 Å and 2 Zr at 2.15 to 2.26 Å", "Bader_charge_e": -1.34, "shift_from_the_mean_eV": 0.21}, {"share": 0.25, "neighbours": "2 Hf at 2.13 to 2.25 Å and 2 Zr at 2.13 to 2.26 Å", "Bader_charge_e": -1.34, "shift_from_the_mean_eV": 0.23}, {"is_this_atom's": true, "share": 0.25, "neighbours": "2 Hf at 2.04 to 2.13 Å and 1 Zr at 2.17 Å", "Bader_charge_e": -1.32, "shift_from_the_mean_eV": -0.22}, {"share": 0.25, "neighbours": "2 Zr at 2.04 to 2.16 Å and 1 Hf at 2.13 Å", "Bader_charge_e": -1.32, "shift_from_the_mean_eV": -0.22}]}, {"line": "O 1s", "atom": "O10", "which": "of the O at and around the defect, the one with the largest negative initial-state shift, which is on or near a site of its own, 2.3 Å from the nearest part of the defect", "neighbours_in_r²SCAN": "2 Zr at 2.06 to 2.09 Å and 1 Hf at 2.12 Å", "Bader_charge_in_r²SCAN_e": -1.25, "against": "the line of O on the same kind of site in the perfect crystal", "shift_eV": {"r²SCAN": -1.08, "HSE06": -1.15, "PBEsol": -1.03}, "shift_from_the_mean_line_of_all_its_sites_eV": {"r²SCAN": -0.87, "HSE06": -0.92, "PBEsol": -0.81}, "agreement_between_methods": "The three methods agree on the sign. They span 0.12 eV, or 11% of their mean size.", "parts_in_r²SCAN_eV": {"initial_state": -0.97, "screening": -0.11}, "alignment_and_images_included_in_r²SCAN_eV": -0.44, "reference_sites_in_r²SCAN": [{"is_this_atom's": true, "share": 0.25, "neighbours": "2 Hf at 2.12 to 2.24 Å and 2 Zr at 2.15 to 2.26 Å", "Bader_charge_e": -1.34, "shift_from_the_mean_eV": 0.21}, {"share": 0.25, "neighbours": "2 Hf at 2.13 to 2.25 Å and 2 Zr at 2.13 to 2.26 Å", "Bader_charge_e": -1.34, "shift_from_the_mean_eV": 0.23}, {"share": 0.25, "neighbours": "2 Hf at 2.04 to 2.13 Å and 1 Zr at 2.17 Å", "Bader_charge_e": -1.32, "shift_from_the_mean_eV": -0.22}, {"share": 0.25, "neighbours": "2 Zr at 2.04 to 2.16 Å and 1 Hf at 2.13 Å", "Bader_charge_e": -1.32, "shift_from_the_mean_eV": -0.22}]}], "structure_in_r²SCAN": {"shape": "One W lies on a 7-fold site of Hf, with 7 O at 1.77 to 2.23 Å. A 7-fold site of Hf is empty, 3.77 Å from the W.", "largest_force_eV_per_Å": 0.03, "triplet_above_the_closed_shell_at_this_structure_and_k_point_eV": 3.26, "nearest_and_most_shifted_atoms": {"columns": "atom, x, y and z (Å from the defect's middle), Bader charge (e), and initial-state shift (eV; O 1s, W 4f and Zr 3d) from its own site in the perfect crystal, or for one of the defect's own atoms from its reference", "rows": ["W1 1.319 -1.348 -0.006 +3.00 -0.75", "O2 0.573 0.063 -0.763 -1.00 +1.22", "O3 1.766 -0.397 1.641 -1.24 +0.53", "O4 2.253 -2.623 -1.198 -1.25 +0.65", "O5 0.031 -2.273 1.192 -1.27 +0.51", "O6 3.069 -0.444 -0.591 -1.27 +0.26", "O7 -2.301 -0.425 -0.804 -1.21 -0.96", "O8 -0.239 -2.337 -1.224 -1.30 -0.04", "O9 2.571 -2.707 1.235 -1.32 +0.02", "O10 -2.858 2.375 1.334 -1.25 -0.97", "O11 -0.062 2.800 -1.356 -1.29 -0.82", "O12 -0.006 2.821 1.368 -1.26 -0.83", "O13 -0.791 0.386 2.231 -1.23 -0.81", "O14 -3.044 2.490 -1.371 -1.26 -0.82", "O15 -3.480 -0.393 1.878 -1.31 -0.30", "Zr16 -1.619 3.629 -2.439 +2.67 -0.37"]}, "references": {"W_Hf(+2)": "One W lies on a 7-fold site of Hf, with 7 O at 1.84 to 2.19 Å."}, "primitive_cell_Å": ["0.0000 5.0511 0.0000", "-0.0077 0.0000 5.0781", "5.2654 0.0000 -0.0080"], "supercell_matrix": [[-2, 1, -1], [1, -2, -1], [-1, -2, 1]], "nearest_image_Å": 12.5}, "run_times": ["r²SCAN relaxation in VASP, with core levels and a triplet's single point, 2 runs (143 to 144 atoms): 1,136 to 1,306 s each on 16 vCPUs (AMD EPYC, Intel Xeon).", "r²SCAN relaxation of the perfect cell in VASP, with core levels (144 atoms): 748 s on 16 vCPUs (AMD EPYC).", "r²SCAN single point in VASP, and its Bader charges in critic2, 3 runs (143 to 144 atoms): 187 to 316 s each on 16 vCPUs (AMD EPYC).", "r²SCAN single points without a core hole and with each, in VASP, from a semilocal warm-up, 3 runs (143 to 144 atoms): 664 to 1,071 s each on 16 vCPUs (AMD EPYC).", "HSE06 single point without a core hole, in VASP, from a semilocal warm-up, 3 runs (143 to 144 atoms): 1,276 to 1,626 s each on 16 vCPUs (AMD EPYC, Intel Xeon).", "HSE06 single point with a core hole, in VASP, from a semilocal warm-up, 8 runs (143 to 144 atoms): 953 to 1,608 s each on 16 vCPUs (AMD EPYC, Intel Xeon).", "PBEsol single points without a core hole and with each, in VASP, from a semilocal warm-up, 3 runs (143 to 144 atoms): 350 to 464 s each on 16 vCPUs (AMD EPYC, Intel Xeon).", "PBEsol single point without a core hole, in VASP, from a semilocal warm-up (144 atoms): 122 s on 16 vCPUs (AMD EPYC)."]}